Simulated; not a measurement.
{"material": "Cu₁₀Sn₃ with Al on 2 of 6 Sn sites", "family": "alloyed compounds of solder joints and wire bonds", "design": {"compound": "Cu10Sn3", "pad_additive": "none", "pad_percent": 40, "solder_additive": "Al", "solder_percent": 40}, "formula": "Cu10Sn2Al", "started_from": "a measured structure of the plain compound (Brandon et al., Acta Crystallographica B 31, 774, 1975; Crystallography Open Database 2106488)", "space_group_of_that_start": "P6_3", "method": "r²SCAN, at 0 K, with the cell and atoms relaxed and without spin–orbit coupling", "check_against_measurements": {"summary": "For plain compounds the change of volume passed its check against diffraction, where differences between two missed by 1.6 percentage points (root mean square, 106 crystals), or 2.1 for those of Fe and Co (19). So did an additive's effect on it in alloys without Fe or Co, missing by 0.8 in 10 series. The heat was compared with calorimetry on 52 crystals, and on 11 additions, whose effects it missed by 3.7 kJ for each mole of atoms, against a bar of 2.5, and the energy above rivals is unchecked.", "properties": {"change of volume": {"bar": "missed, with an error in an additive's effect of 1.01 percentage points in alloys with Fe or Co, the only ones that missed, against a bar of 1 and 1.7 for predicting no change", "least_change_taken_as_resolved": "2.2 percentage points"}, "heat of reaction": {"bar": "missed, with an error in a change of 11 kJ for each mole of atoms, against a bar of 8 and 27 for predicting no change", "least_change_taken_as_resolved": "11.1 kJ/mol of atoms"}}}, "warnings": "The compound is in the lowest of the ordered structures that were tried, which isn't always the one that is known, and it may form only when hot or under pressure. Most measured compounds of Cu, Ni, Fe and Co give out more heat than is calculated, so a positive heat needn't mean that one doesn't form. The rivals are the elements and a list of binary compounds, calculated in the same way, with no solid solutions or ternary compounds. Phonons aren't tested.", "volume_change_on_forming_from_the_solid_elements_percent": -6.41, "heat_of_formation_kJ_per_mole_of_atoms": -5.05, "energy_above_its_rivals_kJ_per_mole_of_atoms": 2.49, "rivals_lowest_mixture_by_shares_of_the_atoms": {"Cu": 0.385, "Cu3Al": 0.308, "CuSn": 0.308}, "largest_move_of_an_atom_on_relaxing_angstrom": 0.59, "largest_strain_of_the_cells_shape_percent": 0.4, "passes_the_test_of_stability": true, "test_of_stability": "On relaxing, no atom moves by over 0.6 Å and the cell's shape strains by at most 12%. The crystal also lies at most 5 kJ for each mole of atoms above its rivals, or, if the compound without additives already lies above its own rivals, at most 5 kJ more than that.", "volume_cubic_angstrom_per_atom": 13.351, "density_g_per_cm3": 8.609, "structure_before_relaxing": {"cell_angstrom": [[7.2037, 0.0, 0.0], [-3.6019, 6.2386, 0.0], [0.0, 0.0, 7.7285]], "symbols": ["Cu", "Cu", "Cu", "Cu", "Cu", "Cu", "Cu", "Cu", "Cu", "Cu", "Cu", "Cu", "Cu", "Cu", "Cu", "Cu", "Cu", "Cu", "Cu", "Cu", "Al", "Sn", "Al", "Sn", "Sn", "Sn"], "fractional_positions": [[0.0, 0.0, 0.0], [0.0, 0.0, 0.5], [0.33333, 0.66667, 0.0677], [0.66667, 0.33333, 0.5677], [0.33333, 0.66667, 0.404], [0.66667, 0.33333, 0.904], [0.33333, 0.66667, 0.7327], [0.66667, 0.33333, 0.2327], [0.0179, 0.3528, 0.5622], [0.6651, 0.0179, 0.0622], [0.6472, 0.6651, 0.5622], [0.9821, 0.6472, 0.0622], [0.3349, 0.9821, 0.5622], [0.3528, 0.3349, 0.0622], [0.035, 0.3574, 0.8946], [0.6776, 0.035, 0.3946], [0.6426, 0.6776, 0.8946], [0.965, 0.6426, 0.3946], [0.3224, 0.965, 0.8946], [0.3574, 0.3224, 0.3946], [0.02, 0.32, 0.2277], [0.7, 0.02, 0.7277], [0.68, 0.7, 0.2277], [0.98, 0.68, 0.7277], [0.3, 0.98, 0.2277], [0.32, 0.3, 0.7277]]}, "structure_after_relaxing": {"cell_angstrom": [[7.1743, -0.0064, -0.0001], [-3.5926, 6.246, 0.0], [-0.0, 0.0001, 7.7503]], "symbols": ["Cu", "Cu", "Cu", "Cu", "Cu", "Cu", "Cu", "Cu", "Cu", "Cu", "Cu", "Cu", "Cu", "Cu", "Cu", "Cu", "Cu", "Cu", "Cu", "Cu", "Al", "Sn", "Al", "Sn", "Sn", "Sn"], "fractional_positions": [[-0.00201, 0.00164, 0.03818], [-0.00206, 0.00162, 0.42426], [0.33403, 0.66486, 0.06543], [0.66373, 0.3303, 0.55439], [0.33403, 0.66482, 0.39725], [0.66372, 0.3303, 0.90854], [0.33444, 0.663, 0.73131], [0.6735, 0.34189, 0.23146], [0.02643, 0.34823, 0.55467], [0.67446, 0.02614, 0.07109], [0.65323, 0.67891, 0.55477], [0.96901, 0.63948, 0.069], [0.32155, 0.96863, 0.56617], [0.35639, 0.34019, 0.07052], [0.02644, 0.3483, 0.90805], [0.67442, 0.02614, 0.39174], [0.65317, 0.67886, 0.90795], [0.96904, 0.63949, 0.39383], [0.32163, 0.96862, 0.89653], [0.35639, 0.34014, 0.39234], [0.02126, 0.3291, 0.23136], [0.70745, 0.02196, 0.73141], [0.67425, 0.69704, 0.23136], [0.97372, 0.67556, 0.73141], [0.30571, 0.98182, 0.23134], [0.31605, 0.29295, 0.73142]]}, "additives_sites": "One ordered arrangement, the lowest that the learned potential PET-MAD found on relaxing candidates. It also gave the starting volume.", "unused_percentage": "Where the design's additive is \"none\", nothing is added, and the percentage beside it has no effect.", "run_times": ["search of arrangements with the learned potential PET-MAD (26 atoms): 30 s on 16 vCPUs (AMD EPYC).", "r²SCAN relaxation of the cell (26 atoms): 852 s on 16 vCPUs (AMD EPYC).", "r²SCAN relaxation of the cell (26 atoms): 743 s on 60 vCPUs (AMD EPYC).", "r²SCAN bands in the DFT code (26 atoms): 158 s on 60 vCPUs (Intel Xeon)."]}